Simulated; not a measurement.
{"formula": "K5ThF9", "space_group": "Cmc2_1", "property": "infrared spectrum", "method": {"name": "r²SCAN, from the harmonic vibrations at Γ and the Born charges", "program": "dft", "known_error": "In our tests of r²SCAN on 200 measured infrared and Raman lines of 41 crystals, half of the frequencies were within 1.6% and nine in ten within 7%, soft ones worst, but no intensity was compared with a measurement."}, "notes": ["By symmetry, the optical modes are 19A2, seen in Raman spectra alone; and 25A1 + 18B1 + 25B2, seen in both Raman and infrared spectra.", "Only a few kinds of bond are examined in naming a mode's motion, so it may also stretch others.", "The lines are at their harmonic, transverse frequencies. Stability away from Γ wasn't calculated. Intensities are areas, averaged over directions and for a mole of the formula as it's written. A relative one has the largest as 100, and is null where symmetry forbids the line. Brackets give the direction of the field that is absorbed. Only the main shares of the kinetic energy are given.", "The values leave out spin–orbit coupling.", "The remaining notes are on the crystal's structure and ground state.", "The gap of a halide in r²SCAN is typically 25 to 35% too narrow, by our tests."], "values": {"infrared_active_lines": 68, "strongest_line_cm-1": 339, "its_intensity_km_per_mol": 393, "total_intensity_km_per_mol": 2909, "highest_polar_longitudinal_frequency_cm-1": 465, "lines": [{"frequency_cm-1": 43, "symmetry": "B1 (∥ a)", "relative_intensity": 0, "raman_active": true, "kinetic_energy": "F 82%, K 17%"}, {"frequency_cm-1": 43, "symmetry": "A1 (∥ c)", "relative_intensity": 8, "raman_active": true, "kinetic_energy": "Th 48%, F 34%, K 18%", "motion": "shifts ThF₈ groups"}, {"frequency_cm-1": 48, "symmetry": "A2", "relative_intensity": null, "raman_active": true, "kinetic_energy": "F 71%, K 23%", "motion": "bends ThF₈ groups"}, {"frequency_cm-1": 54, "symmetry": "A2", "relative_intensity": null, "raman_active": true, "kinetic_energy": "F 54%, Th 30%, K 16%"}, {"frequency_cm-1": 64, "symmetry": "B2 (∥ b)", "relative_intensity": 1, "raman_active": true, "kinetic_energy": "Th 42%, F 36%, K 22%", "motion": "shifts ThF₈ groups"}, {"frequency_cm-1": 64, "symmetry": "A2", "relative_intensity": null, "raman_active": true, "kinetic_energy": "F 45%, Th 28%, K 27%"}, {"frequency_cm-1": 65, "symmetry": "A1 (∥ c)", "relative_intensity": 9, "raman_active": true, "kinetic_energy": "K 53%, F 36%"}, {"frequency_cm-1": 66, "symmetry": "A2", "relative_intensity": null, "raman_active": true, "kinetic_energy": "K 72%, F 27%"}, {"frequency_cm-1": 77, "symmetry": "A1 (∥ c)", "relative_intensity": 10, "raman_active": true, "kinetic_energy": "F 65%, K 31%"}, {"frequency_cm-1": 78, "symmetry": "B2 (∥ b)", "relative_intensity": 0, "raman_active": true, "kinetic_energy": "K 78%"}, {"frequency_cm-1": 81, "symmetry": "B1 (∥ a)", "relative_intensity": 0, "raman_active": true, "kinetic_energy": "F 47%, K 46%"}, {"frequency_cm-1": 84, "symmetry": "B1 (∥ a)", "relative_intensity": 0, "raman_active": true, "kinetic_energy": "K 71%, F 22%"}, {"frequency_cm-1": 87, "symmetry": "B2 (∥ b)", "relative_intensity": 0, "raman_active": true, "kinetic_energy": "F 51%, K 44%"}, {"frequency_cm-1": 94, "symmetry": "B2 (∥ b)", "relative_intensity": 1, "raman_active": true, "kinetic_energy": "K 71%"}, {"frequency_cm-1": 96, "symmetry": "A1 (∥ c)", "relative_intensity": 5, "raman_active": true, "kinetic_energy": "K 60%, F 27%"}, {"frequency_cm-1": 99, "symmetry": "A1 (∥ c)", "relative_intensity": 2, "raman_active": true, "kinetic_energy": "K 65%, F 28%"}, {"frequency_cm-1": 99, "symmetry": "A2", "relative_intensity": null, "raman_active": true, "kinetic_energy": "K 94%"}, {"frequency_cm-1": 100, "symmetry": "B1 (∥ a)", "relative_intensity": 0, "raman_active": true, "kinetic_energy": "K 61%, F 29%"}, {"frequency_cm-1": 102, "symmetry": "B2 (∥ b)", "relative_intensity": 0, "raman_active": true, "kinetic_energy": "F 48%, K 36%, Th 16%"}, {"frequency_cm-1": 106, "symmetry": "A2", "relative_intensity": null, "raman_active": true, "kinetic_energy": "K 69%, F 30%"}, {"frequency_cm-1": 108, "symmetry": "A1 (∥ c)", "relative_intensity": 1, "raman_active": true, "kinetic_energy": "K 86%"}, {"frequency_cm-1": 109, "symmetry": "B1 (∥ a)", "relative_intensity": 0, "raman_active": true, "kinetic_energy": "K 66%, F 34%"}, {"frequency_cm-1": 124, "symmetry": "A2", "relative_intensity": null, "raman_active": true, "kinetic_energy": "K 75%, F 24%"}, {"frequency_cm-1": 124, "symmetry": "B1 (∥ a)", "relative_intensity": 1, "raman_active": true, "kinetic_energy": "K 77%, F 21%"}, {"frequency_cm-1": 125, "symmetry": "A1 (∥ c)", "relative_intensity": 24, "raman_active": true, "kinetic_energy": "F 53%, K 38%"}, {"frequency_cm-1": 126, "symmetry": "B2 (∥ b)", "relative_intensity": 8, "raman_active": true, "kinetic_energy": "K 73%, F 22%"}, {"frequency_cm-1": 127, "symmetry": "B2 (∥ b)", "relative_intensity": 0, "raman_active": true, "kinetic_energy": "K 53%, F 41%"}, {"frequency_cm-1": 131, "symmetry": "B1 (∥ a)", "relative_intensity": 0, "raman_active": true, "kinetic_energy": "K 73%, F 27%"}, {"frequency_cm-1": 133, "symmetry": "A1 (∥ c)", "relative_intensity": 0, "raman_active": true, "kinetic_energy": "K 64%, F 35%"}, {"frequency_cm-1": 141, "symmetry": "B2 (∥ b)", "relative_intensity": 24, "raman_active": true, "kinetic_energy": "F 63%, K 34%"}, {"frequency_cm-1": 142, "symmetry": "A1 (∥ c)", "relative_intensity": 0, "raman_active": true, "kinetic_energy": "K 58%, F 41%"}, {"frequency_cm-1": 142, "symmetry": "A2", "relative_intensity": null, "raman_active": true, "kinetic_energy": "K 59%, F 40%"}, {"frequency_cm-1": 145, "symmetry": "A2", "relative_intensity": null, "raman_active": true, "kinetic_energy": "K 64%, F 35%"}, {"frequency_cm-1": 152, "symmetry": "B1 (∥ a)", "relative_intensity": 2, "raman_active": true, "kinetic_energy": "K 70%, F 30%"}, {"frequency_cm-1": 154, "symmetry": "B2 (∥ b)", "relative_intensity": 4, "raman_active": true, "kinetic_energy": "K 61%, F 37%"}, {"frequency_cm-1": 157, "symmetry": "A1 (∥ c)", "relative_intensity": 11, "raman_active": true, "kinetic_energy": "K 82%"}, {"frequency_cm-1": 160, "symmetry": "B2 (∥ b)", "relative_intensity": 14, "raman_active": true, "kinetic_energy": "K 61%, F 35%"}, {"frequency_cm-1": 162, "symmetry": "A2", "relative_intensity": null, "raman_active": true, "kinetic_energy": "F 66%, K 34%", "motion": "bends ThF₈ groups"}, {"frequency_cm-1": 164, "symmetry": "B1 (∥ a)", "relative_intensity": 19, "raman_active": true, "kinetic_energy": "F 72%, K 28%", "motion": "bends ThF₈ groups"}, {"frequency_cm-1": 170, "symmetry": "B1 (∥ a)", "relative_intensity": 0, "raman_active": true, "kinetic_energy": "F 61%, K 34%"}, {"frequency_cm-1": 171, "symmetry": "B2 (∥ b)", "relative_intensity": 3, "raman_active": true, "kinetic_energy": "K 71%, F 27%"}, {"frequency_cm-1": 172, "symmetry": "A2", "relative_intensity": null, "raman_active": true, "kinetic_energy": "F 51%, K 47%"}, {"frequency_cm-1": 175, "symmetry": "B2 (∥ b)", "relative_intensity": 2, "raman_active": true, "kinetic_energy": "K 56%, F 43%"}, {"frequency_cm-1": 176, "symmetry": "A1 (∥ c)", "relative_intensity": 0, "raman_active": true, "kinetic_energy": "K 62%, F 38%"}, {"frequency_cm-1": 181, "symmetry": "A1 (∥ c)", "relative_intensity": 5, "raman_active": true, "kinetic_energy": "F 68%, K 17%", "motion": "bends ThF₈ groups"}, {"frequency_cm-1": 184, "symmetry": "B1 (∥ a)", "relative_intensity": 17, "raman_active": true, "kinetic_energy": "F 76%, K 22%", "motion": "bends ThF₈ groups"}, {"frequency_cm-1": 191, "symmetry": "A1 (∥ c)", "relative_intensity": 20, "raman_active": true, "kinetic_energy": "K 59%, F 41%"}, {"frequency_cm-1": 193, "symmetry": "B2 (∥ b)", "relative_intensity": 0, "raman_active": true, "kinetic_energy": "F 49%, K 49%"}, {"frequency_cm-1": 196, "symmetry": "A2", "relative_intensity": null, "raman_active": true, "kinetic_energy": "F 88%", "motion": "bends ThF₈ groups"}, {"frequency_cm-1": 202, "symmetry": "A1 (∥ c)", "relative_intensity": 4, "raman_active": true, "kinetic_energy": "F 51%, K 36%", "motion": "bends ThF₈ groups"}, {"frequency_cm-1": 205, "symmetry": "B2 (∥ b)", "relative_intensity": 13, "raman_active": true, "kinetic_energy": "F 78%", "motion": "bends ThF₈ groups"}, {"frequency_cm-1": 207, "symmetry": "A2", "relative_intensity": null, "raman_active": true, "kinetic_energy": "K 68%, F 25%"}, {"frequency_cm-1": 211, "symmetry": "B1 (∥ a)", "relative_intensity": 16, "raman_active": true, "kinetic_energy": "K 53%, F 38%"}, {"frequency_cm-1": 215, "symmetry": "A2", "relative_intensity": null, "raman_active": true, "kinetic_energy": "F 88%", "motion": "bends ThF₈ groups"}, {"frequency_cm-1": 217, "symmetry": "A1 (∥ c)", "relative_intensity": 5, "raman_active": true, "kinetic_energy": "F 88%"}, {"frequency_cm-1": 217, "symmetry": "B2 (∥ b)", "relative_intensity": 59, "raman_active": true, "kinetic_energy": "F 81%, K 17%"}, {"frequency_cm-1": 220, "symmetry": "B1 (∥ a)", "relative_intensity": 25, "raman_active": true, "kinetic_energy": "F 82%, K 17%", "motion": "bends ThF₈ groups"}, {"frequency_cm-1": 223, "symmetry": "B1 (∥ a)", "relative_intensity": 4, "raman_active": true, "kinetic_energy": "F 89%"}, {"frequency_cm-1": 230, "symmetry": "A1 (∥ c)", "relative_intensity": 7, "raman_active": true, "kinetic_energy": "F 83%", "motion": "bends ThF₈ groups"}, {"frequency_cm-1": 232, "symmetry": "A2", "relative_intensity": null, "raman_active": true, "kinetic_energy": "F 91%"}, {"frequency_cm-1": 237, "symmetry": "B2 (∥ b)", "relative_intensity": 23, "raman_active": true, "kinetic_energy": "F 89%", "motion": "bends ThF₈ groups"}, {"frequency_cm-1": 239, "symmetry": "A1 (∥ c)", "relative_intensity": 26, "raman_active": true, "kinetic_energy": "F 90%", "motion": "bends ThF₈ groups"}, {"frequency_cm-1": 240, "symmetry": "A2", "relative_intensity": null, "raman_active": true, "kinetic_energy": "F 79%, K 17%", "motion": "bends ThF₈ groups"}, {"frequency_cm-1": 245, "symmetry": "B1 (∥ a)", "relative_intensity": 58, "raman_active": true, "kinetic_energy": "F 80%, K 19%", "motion": "bends ThF₈ groups"}, {"frequency_cm-1": 258, "symmetry": "B2 (∥ b)", "relative_intensity": 9, "raman_active": true, "kinetic_energy": "F 99%"}, {"frequency_cm-1": 260, "symmetry": "A1 (∥ c)", "relative_intensity": 2, "raman_active": true, "kinetic_energy": "F 94%", "motion": "stretches Th–F antisymmetrically"}, {"frequency_cm-1": 267, "symmetry": "B2 (∥ b)", "relative_intensity": 5, "raman_active": true, "kinetic_energy": "F 92%", "motion": "bends ThF₈ groups"}, {"frequency_cm-1": 273, "symmetry": "A1 (∥ c)", "relative_intensity": 5, "raman_active": true, "kinetic_energy": "F 96%", "motion": "stretches Th–F antisymmetrically"}, {"frequency_cm-1": 284, "symmetry": "B2 (∥ b)", "relative_intensity": 18, "raman_active": true, "kinetic_energy": "F 91%"}, {"frequency_cm-1": 284, "symmetry": "A1 (∥ c)", "relative_intensity": 0, "raman_active": true, "kinetic_energy": "F 98%", "motion": "bends ThF₈ groups"}, {"frequency_cm-1": 287, "symmetry": "A2", "relative_intensity": null, "raman_active": true, "kinetic_energy": "F 96%", "motion": "bends ThF₈ groups"}, {"frequency_cm-1": 289, "symmetry": "B2 (∥ b)", "relative_intensity": 7, "raman_active": true, "kinetic_energy": "F 92%"}, {"frequency_cm-1": 290, "symmetry": "B1 (∥ a)", "relative_intensity": 3, "raman_active": true, "kinetic_energy": "F 97%", "motion": "bends ThF₈ groups"}, {"frequency_cm-1": 302, "symmetry": "A1 (∥ c)", "relative_intensity": 4, "raman_active": true, "kinetic_energy": "F 97%", "motion": "bends ThF₈ groups"}, {"frequency_cm-1": 303, "symmetry": "B2 (∥ b)", "relative_intensity": 3, "raman_active": true, "kinetic_energy": "F 99%", "motion": "bends ThF₈ groups"}, {"frequency_cm-1": 326, "symmetry": "A1 (∥ c)", "relative_intensity": 37, "raman_active": true, "kinetic_energy": "F 94%", "motion": "stretches Th–F antisymmetrically"}, {"frequency_cm-1": 326, "symmetry": "A2", "relative_intensity": null, "raman_active": true, "kinetic_energy": "F 98%", "motion": "stretches Th–F antisymmetrically"}, {"frequency_cm-1": 326, "symmetry": "B1 (∥ a)", "relative_intensity": 5, "raman_active": true, "kinetic_energy": "F 99%", "motion": "stretches Th–F antisymmetrically"}, {"frequency_cm-1": 327, "symmetry": "B2 (∥ b)", "relative_intensity": 60, "raman_active": true, "kinetic_energy": "F 94%", "motion": "stretches Th–F antisymmetrically"}, {"frequency_cm-1": 339, "symmetry": "B1 (∥ a)", "relative_intensity": 100, "raman_active": true, "kinetic_energy": "F 86%", "motion": "stretches Th–F antisymmetrically"}, {"frequency_cm-1": 339, "symmetry": "A2", "relative_intensity": null, "raman_active": true, "kinetic_energy": "F 86%", "motion": "stretches Th–F antisymmetrically"}, {"frequency_cm-1": 341, "symmetry": "A1 (∥ c)", "relative_intensity": 29, "raman_active": true, "kinetic_energy": "F 94%", "motion": "stretches Th–F antisymmetrically"}, {"frequency_cm-1": 354, "symmetry": "A1 (∥ c)", "relative_intensity": 11, "raman_active": true, "kinetic_energy": "F 92%", "motion": "stretches Th–F antisymmetrically"}, {"frequency_cm-1": 366, "symmetry": "B2 (∥ b)", "relative_intensity": 3, "raman_active": true, "kinetic_energy": "F 97%", "motion": "stretches Th–F antisymmetrically"}, {"frequency_cm-1": 385, "symmetry": "B2 (∥ b)", "relative_intensity": 0, "raman_active": true, "kinetic_energy": "F 84%", "motion": "stretches Th–F antisymmetrically"}, {"frequency_cm-1": 462, "symmetry": "A1 (∥ c)", "relative_intensity": 0, "raman_active": true, "kinetic_energy": "F 100%", "motion": "stretches Th–F symmetrically"}, {"frequency_cm-1": 464, "symmetry": "B2 (∥ b)", "relative_intensity": 2, "raman_active": true, "kinetic_energy": "F 99%", "motion": "stretches Th–F symmetrically"}]}, "structure": {"cell": {"a": 7.865, "b": 12.745, "c": 10.553}, "sites": [["K", "4a", 0, 0.0779, 0], ["K", "8b", 0.2406, 0.1398, 0.3432], ["K", "8b", 0.2487, 0.3979, 0.1895], ["Th", "4a", 0, 0.338, 0.5421], ["F", "4a", 0, 0.0204, 0.2503], ["F", "4a", 0, 0.1495, 0.5143], ["F", "4a", 0, 0.2503, 0.7439], ["F", "4a", 0, 0.3021, 0.3279], ["F", "4a", 0, 0.4576, 0.7064], ["F", "8b", 0.1833, 0.4713, 0.4739], ["F", "8b", 0.2246, 0.2222, 0.0609]], "relaxed_in": "r²SCAN", "starting_structure": "a measured one from the Crystallography Open Database"}, "ground_state": {"method": "r²SCAN", "program": "dft", "energy_above_hull_meV_per_atom": 3, "magnetic_order": "none"}, "notes_on_the_results": {"notes": ["The Born charges, as means over directions and each element's atoms, are 1.17 for K, 4.68 for Th and −1.17 for F. A line's dipole needn't follow from the mean Born charges, since their principal values run from −1.92 to −0.80 for F."]}, "run_times": {"this_property": ["r²SCAN DFPT Γ-point phonons, permittivity and Born charges with their ground state (30 atoms, 3×3×3 k-mesh, further k-points of its own for the field's response): 7 s on one H100 GPU."]}}